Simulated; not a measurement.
{"material": "amorphous SiO₂/largely crystalline HfO₂ with an oxide layer of 75% Tb and 25% Mg", "family": "dipole layers between amorphous silica and largely crystalline hafnia", "design": {"dopant": "Tb", "codopant": "Mg", "share": 25}, "added_cations_1e14_per_cm2": {"Mg": 1.81, "Tb": 5.44}, "method": "Learned potentials made this structure. NEP89 quenched the two films, and PET-MAD relaxed them, and then, with every mass set to 25 u, melted the middle of the stack at 5000 K, held it at 3200 K for 4.5 ps, cooled it to 1400 K in 9 ps and then to 100 K, and relaxed it. r²SCAN in our DFT code at 500 eV (PAW, Γ point, dipole correction) then relaxed it for up to 12 steps, towards 0.12 eV/Å. Atoms tagged 0 stayed where the potentials put them, and those tagged 2 moved as one body. The undoped stacks' and crystalline oxides' values were calculated beforehand in our DFT code, with the same PAW files. A threshold shift is the vacuum step of a blank, which is the same stack with a layer of HfO₂, less this stack's. The learned potential is poor for open 4f shells, so it melted Y in place of Tb, and only the DFT relaxation tells the two apart. There Tb is trivalent, with its 4f electrons held in the core, so their levels are left out of the gap.", "check_against_measurements": "This method missed its check: for six elements, differences between mean shifts were 0.32 V off, where 0.25 was allowed and predicting no change gives 0.44. That supports a large change's direction, and not its size. The other quantities are unchecked. No measured shift was compared for Tb.", "limits": "There is no silicon channel, gate metal or fixed charge, and the layer was put at the interface by hand. The potentials have no explicit long-range electrostatics. PET-MAD's energies favour large dipoles more than r²SCAN's do, so it probably exaggerates differences between layers. The slab's free faces can set its gap. The melt's height is fixed by an assumed volume for each oxide, which the added thickness mostly repeats.", "note": "This is one small glass. Its step scatters from glass to glass by 0.6 to 1.2 V, depending on the layer, so only the mean of many is a prediction. A state's shares are as our DFT code divides it among the atoms, and another division would give other shares.", "caution": "Some of these results are doubtful; see the notes after them.", "zero_of_the_shifts": "The blank only adds HfO₂ to HfO₂, which should shift nothing, yet its vacuum step lies 0.26 ± 0.05 V from that of the stack with no layer, for an unknown cause. So the zero of these shifts is unsure by about that much, and those from the blank were mostly more negative than the measured ones.", "threshold_shift_of_all_cells_V": {"mean": -0.389, "standard_error": 0.071, "cells": 128, "mean_from_the_stack_with_no_layer": -0.124}, "r2SCAN": {"vacuum_step_hafnia_less_silica_eV": -0.185, "slab_gap_eV": 2.832, "highest_filled_state_shares": {"O": 0.95, "Si": 0.0, "Hf": 0.05, "Mg": 0.0, "Tb": 0.0}, "lowest_empty_state_shares": {"O": 0.46, "Si": 0.53, "Hf": 0.0, "Mg": 0.0, "Tb": 0.01}, "threshold_shift_V": -1.495, "largest_force_left_eV_per_angstrom": 0.07, "dopants": {"Mg": {"effective_coordination_number": 3.89, "oxygen_bond_angstrom": 2.024, "share_of_its_oxygens_on_Si": 0.44, "share_of_its_oxygens_on_Hf": 0.67}, "Tb": {"effective_coordination_number": 5.25, "oxygen_bond_angstrom": 2.28, "share_of_its_oxygens_on_Si": 0.68, "share_of_its_oxygens_on_Hf": 0.4}}, "Si_O_Si_bridges": 37, "oxygens_on_one_Si": 21, "O_O_bonds": 0}, "structure_from_the_learned_potentials": {"cell_angstrom": [10.5, 10.5, 29.0], "elements": "O O Si O O Si O Si Si O O O Si O O O O O O O O O O Si O O O O O Si Si O Si Si O O O O Si O O O O Si Si O Si Si Si O O Si Si O Si O O O Si O O O Si O Si O O Si O O O Si O O Hf O O O Hf O Hf O O O O O O Hf O O Hf O O O O O Hf O Hf O Hf O Hf O Hf Hf O Hf Hf Hf O Hf O O Hf O O Hf O Hf O Hf O O O O O O O O Hf Hf O Hf O O O O Hf O Hf O O O Mg Tb O O Tb O O Tb O Tb Mg O Tb Tb O O O O O", "tags": "1011100100000111101111000110011001011110001000101000001011010010000110101212212112111221121111211222112222122221212121221122122111121112222112121111111111111111111", "positions_angstrom": [[7.596, 8.016, 13.51], [4.267, 9.809, 8.722], [1.983, 0.517, 11.888], [4.116, 4.302, 17.773], [0.369, 0.058, 12.012], [1.011, 0.326, 6.674], [6.202, 9.382, 6.801], [7.268, 9.39, 12.739], [4.406, 6.244, 7.143], [1.91, 1.123, 5.573], [3.037, 5.492, 7.534], [6.726, 3.792, 5.114], [10.164, 8.204, 6.562], [1.027, 6.221, 9.919], [4.57, 1.63, 17.485], [2.857, 9.639, 12.343], [9.046, 1.926, 11.778], [7.624, 4.59, 7.532], [2.245, 8.662, 10.009], [2.424, 0.7, 10.317], [2.207, 1.778, 12.777], [10.27, 3.916, 10.533], [8.337, 10.475, 7.792], [10.288, 6.881, 9.103], [7.386, 8.302, 8.84], [1.979, 3.891, 9.279], [8.515, 10.325, 13.265], [5.408, 3.419, 7.395], [9.9, 5.67, 8.097], [2.526, 8.136, 11.533], [9.85, 5.26, 14.58], [10.489, 1.35, 7.38], [3.357, 1.663, 6.1], [1.294, 4.721, 10.495], [8.288, 2.269, 6.46], [9.24, 7.246, 10.286], [6.77, 6.738, 11.027], [9.19, 5.767, 13.152], [9.713, 0.838, 12.892], [9.252, 4.658, 5.61], [2.946, 2.609, 7.381], [0.332, 9.541, 5.948], [0.299, 9.048, 15.081], [2.288, 4.052, 7.709], [7.985, 3.82, 6.141], [8.599, 2.178, 9.096], [9.264, 2.728, 10.446], [4.647, 9.438, 7.18], [2.725, 10.007, 9.251], [0.233, 6.815, 5.927], [1.908, 10.267, 7.899], [6.268, 4.406, 8.385], [8.918, 1.454, 7.698], [4.84, 5.424, 5.777], [7.87, 2.262, 17.439], [10.433, 8.205, 8.176], [2.218, 4.714, 11.771], [6.366, 3.967, 9.892], [7.622, 9.087, 7.455], [1.318, 7.528, 12.348], [4.16, 0.255, 6.327], [5.475, 5.844, 8.352], [2.751, 4.631, 16.912], [4.175, 7.852, 6.933], [10.364, 5.351, 6.565], [8.543, 8.26, 6.402], [1.026, 4.237, 6.708], [7.709, 7.822, 10.342], [7.677, 9.214, 11.173], [4.233, 2.712, 5.183], [5.815, 10.007, 12.942], [5.255, 3.833, 5.799], [5.4, 4.333, 20.133], [6.622, 0.774, 23.826], [7.416, 0.575, 20.222], [6.625, 4.274, 23.836], [1.37, 0.772, 23.827], [1.416, 1.25, 16.832], [2.666, 9.514, 23.458], [2.706, 0.091, 19.071], [10.107, 6.041, 19.492], [9.392, 2.522, 22.067], [0.424, 9.244, 17.774], [2.823, 8.787, 16.513], [1.408, 3.974, 17.467], [9.063, 7.774, 23.879], [6.67, 6.02, 21.874], [6.25, 6.076, 19.599], [6.091, 6.864, 17.746], [6.666, 9.524, 21.869], [4.151, 9.29, 19.734], [5.363, 5.853, 15.414], [8.182, 5.956, 19.145], [0.059, 0.805, 20.061], [6.671, 2.53, 21.872], [5.173, 5.028, 12.852], [0.732, 2.609, 18.879], [1.418, 6.018, 21.874], [2.668, 2.518, 23.46], [6.622, 7.775, 23.828], [1.04, 9.47, 19.642], [7.686, 0.793, 16.628], [7.918, 9.52, 23.453], [4.138, 9.516, 22.067], [0.004, 0.772, 22.353], [7.919, 2.52, 23.457], [8.339, 8.51, 16.549], [7.919, 6.021, 23.46], [2.667, 6.016, 23.462], [0.004, 7.771, 22.354], [3.812, 7.768, 23.885], [6.835, 9.533, 17.101], [3.816, 4.266, 23.886], [7.308, 2.052, 18.98], [5.252, 7.768, 22.357], [5.38, 7.732, 20.289], [4.141, 6.018, 22.074], [1.054, 7.757, 16.446], [1.37, 7.768, 23.83], [0.007, 4.271, 22.357], [0.025, 4.137, 20.033], [3.166, 0.26, 17.033], [9.063, 0.768, 23.878], [9.39, 9.522, 22.061], [2.6, 8.155, 19.727], [3.811, 0.763, 23.88], [1.421, 2.528, 21.873], [7.509, 9.67, 19.018], [2.628, 2.689, 19.466], [3.438, 0.576, 15.013], [4.243, 9.545, 14.078], [5.258, 4.27, 22.361], [5.573, 8.976, 15.528], [4.487, 2.699, 19.148], [9.506, 2.27, 17.599], [4.143, 2.52, 22.073], [1.417, 9.519, 21.871], [9.066, 4.269, 23.88], [5.252, 0.768, 22.355], [10.403, 7.841, 20.267], [4.512, 7.402, 16.405], [1.374, 4.271, 23.835], [3.156, 4.064, 15.387], [9.391, 6.021, 22.07], [5.309, 4.019, 16.193], [3.193, 5.683, 13.579], [7.009, 3.399, 16.762], [5.345, 0.713, 20.228], [1.66, 2.39, 14.801], [3.678, 7.654, 14.362], [0.212, 3.936, 14.532], [9.918, 0.13, 16.318], [10.235, 1.302, 14.314], [10.01, 7.904, 13.381], [8.268, 6.592, 17.093], [3.776, 7.156, 11.58], [5.037, 5.535, 10.836], [6.971, 5.97, 13.804], [10.358, 6.539, 17.647], [2.703, 6.272, 16.759], [0.448, 6.486, 14.892], [4.856, 9.26, 17.902], [8.502, 5.474, 15.503]]}, "structure_after_r2SCAN": {"cell_angstrom": [10.5, 10.5, 29.0], "elements": "O O Si O O Si O Si Si O O O Si O O O O O O O O O O Si O O O O O Si Si O Si Si O O O O Si O O O O Si Si O Si Si Si O O Si Si O Si O O O Si O O O Si O Si O O Si O O O Si O O Hf O O O Hf O Hf O O O O O O Hf O O Hf O O O O O Hf O Hf O Hf O Hf O Hf Hf O Hf Hf Hf O Hf O O Hf O O Hf O Hf O Hf O O O O O O O O Hf Hf O Hf O O O O Hf O Hf O O O Mg Tb O O Tb O O Tb O Tb Mg O Tb Tb O O O O O", "tags": "1011100100000111101111000110011001011110001000101000001011010010000110101212212112111221121111211222112222122221212121221122122111121112222112121111111111111111111", "positions_angstrom": [[7.489, 8.197, 13.55], [4.267, 9.809, 8.722], [1.985, 0.698, 11.8], [3.981, 4.606, 17.765], [0.368, 0.268, 11.899], [1.011, 0.326, 6.674], [6.202, 9.382, 6.801], [7.26, 9.529, 12.69], [4.406, 6.244, 7.143], [1.91, 1.123, 5.573], [3.037, 5.492, 7.534], [6.726, 3.792, 5.114], [10.164, 8.204, 6.562], [1.056, 6.272, 9.897], [4.457, 1.948, 17.488], [2.851, 9.837, 12.306], [8.958, 2.07, 11.763], [7.624, 4.59, 7.532], [2.238, 8.747, 10.041], [2.462, 0.817, 10.236], [2.218, 1.98, 12.655], [10.308, 3.962, 10.521], [8.337, 10.475, 7.792], [10.288, 6.881, 9.103], [7.386, 8.302, 8.84], [2.01, 3.924, 9.286], [8.571, 10.401, 13.189], [5.408, 3.419, 7.395], [9.9, 5.67, 8.097], [2.548, 8.291, 11.583], [9.788, 5.514, 14.655], [10.489, 1.35, 7.38], [3.357, 1.663, 6.1], [1.343, 4.784, 10.499], [8.288, 2.269, 6.46], [9.206, 7.192, 10.263], [6.716, 6.765, 11.058], [9.167, 5.974, 13.188], [9.702, 0.99, 12.817], [9.252, 4.658, 5.61], [2.946, 2.609, 7.381], [0.332, 9.541, 5.948], [0.172, 9.288, 15.087], [2.288, 4.052, 7.709], [7.985, 3.82, 6.141], [8.599, 2.178, 9.096], [9.228, 2.835, 10.421], [4.647, 9.438, 7.18], [2.736, 10.059, 9.25], [0.233, 6.815, 5.927], [1.908, 10.267, 7.899], [6.268, 4.406, 8.385], [8.918, 1.454, 7.698], [4.84, 5.424, 5.777], [7.762, 2.645, 17.387], [10.433, 8.205, 8.176], [2.317, 4.861, 11.739], [6.38, 4.007, 9.902], [7.622, 9.087, 7.455], [1.329, 7.685, 12.384], [4.16, 0.255, 6.327], [5.475, 5.844, 8.352], [2.609, 4.942, 16.922], [4.175, 7.852, 6.933], [10.364, 5.351, 6.565], [8.543, 8.26, 6.402], [1.026, 4.237, 6.708], [7.688, 7.807, 10.348], [7.726, 9.212, 11.161], [4.233, 2.712, 5.183], [5.847, 10.248, 12.827], [5.255, 3.833, 5.799], [5.207, 4.683, 20.132], [6.407, 1.152, 23.812], [7.236, 1.067, 20.228], [6.41, 4.652, 23.822], [1.156, 1.15, 23.813], [1.326, 1.557, 16.673], [2.451, 9.892, 23.444], [2.554, 0.44, 19.016], [9.926, 6.434, 19.531], [9.177, 2.9, 22.053], [0.301, 9.591, 17.76], [2.709, 9.098, 16.558], [1.262, 4.352, 17.532], [8.848, 8.152, 23.865], [6.455, 6.398, 21.861], [6.064, 6.421, 19.61], [5.883, 7.112, 17.723], [6.452, 9.902, 21.855], [4.004, 9.666, 19.728], [5.161, 6.183, 15.315], [8.006, 6.352, 19.168], [-0.125, 1.187, 20.05], [6.456, 2.908, 21.859], [5.132, 5.111, 12.893], [0.547, 3.016, 18.947], [1.204, 6.396, 21.861], [2.454, 2.896, 23.446], [6.408, 8.153, 23.814], [0.884, 9.85, 19.635], [7.597, 1.167, 16.594], [7.703, 9.898, 23.439], [3.924, 9.894, 22.053], [-0.21, 1.15, 22.339], [7.704, 2.898, 23.443], [8.181, 8.871, 16.636], [7.704, 6.399, 23.446], [2.452, 6.394, 23.448], [-0.211, 8.149, 22.34], [3.597, 8.146, 23.871], [6.709, 9.949, 17.123], [3.602, 4.644, 23.873], [7.144, 2.485, 18.922], [5.038, 8.146, 22.343], [5.192, 8.084, 20.264], [3.926, 6.396, 22.06], [0.942, 8.062, 16.481], [1.155, 8.146, 23.816], [-0.208, 4.649, 22.343], [-0.174, 4.521, 20.068], [3.054, 0.593, 16.995], [8.848, 1.146, 23.864], [9.175, 9.9, 22.047], [2.441, 8.539, 19.748], [3.596, 1.141, 23.866], [1.206, 2.906, 21.859], [7.351, 10.151, 19.042], [2.46, 3.007, 19.457], [3.425, 0.868, 14.97], [4.27, 9.883, 14.02], [5.043, 4.648, 22.347], [5.499, 9.336, 15.527], [4.318, 3.029, 19.154], [9.388, 2.648, 17.601], [3.928, 2.898, 22.059], [1.202, 9.897, 21.857], [8.852, 4.647, 23.866], [5.038, 1.146, 22.341], [10.21, 8.245, 20.255], [4.391, 7.768, 16.393], [1.159, 4.649, 23.821], [3.02, 4.345, 15.41], [9.176, 6.399, 22.057], [5.175, 4.372, 16.188], [3.231, 5.998, 13.68], [6.91, 3.747, 16.638], [5.154, 1.128, 20.206], [1.627, 2.645, 14.687], [3.599, 8.049, 14.354], [0.081, 4.154, 14.631], [9.829, 0.463, 16.282], [10.211, 1.512, 14.213], [9.968, 8.11, 13.376], [8.127, 6.944, 17.122], [3.818, 7.329, 11.65], [4.921, 5.526, 10.883], [6.932, 6.134, 13.775], [10.225, 6.894, 17.687], [2.604, 6.582, 16.72], [0.394, 6.731, 14.935], [4.754, 9.596, 17.905], [8.433, 5.817, 15.543]]}, "notes_on_the_results": {"known_limit": "Where our DFT code holds a lanthanide's 4f shell in the core, it uses pslibrary's PAW files with an added f projector. That projector was set by agreement with VASP, so a repeat in VASP isn't wholly independent. "}, "run_times": ["melt and quench of 2 cells with the learned potential PET-MAD, 64 runs (163 atoms): 2,876 to 5,284 s each on 4 vCPUs (AMD EPYC, Intel Xeon).", "r²SCAN relaxation in our DFT code, 128 runs (163 atoms): 132 to 1,214 s each on 16 vCPUs (AMD EPYC, Intel Xeon).", "HSE06 single point in our DFT code, 4 runs (163 atoms): 536 to 1,090 s each on 16 vCPUs (AMD EPYC, Intel Xeon)."]}